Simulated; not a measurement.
{"formula": "Cu2MgO4", "space_group": "Pbcm", "property": "orbital make-up of the electronic states", "method": {"name": "r²SCAN, with Löwdin's projections of the states", "program": "our DFT code", "known_error": "In our tests on 61 crystals, our DFT code and VASP agreed within 0.05 eV on a centre and 1 point on a share nine times in ten, but another choice of orbitals often changes a share by 10 to 60% of itself, and typically moves a centre by 0.1 eV, or by 0.3 for an early metal's d and 0.7 for a metal's p."}, "notes": ["Our DFT code projects the states on free atoms' orbitals, made orthogonal by Löwdin's method, and our own script averages over energy, so counts and shares are approximate.", "A shell's centre is the mean energy of the middle 80% of its filled states, over all its element's atoms, and its marks are the means around their 10% and 90% points. Its count includes its share of the bonds, so a formally empty shell has one too.", "What a shell has below the lowest energy that is counted, as in the 2s bands of N, O and F, is left out, so its count can be short.", "Energies are from the valence-band top, and states are counted down to −12 eV. A shell may have gaps between its marks, so its centre is a mean and needn't be a level. Weight in a distant band can pull a mark far out, and the centre too.", "The shares of the highest filled and the lowest empty state are means over any states that are degenerate with them. Those within 0.3 eV can differ, since a flatter band nearby can outweigh that state.", "The rest of the states lies in shells that aren't named, such as most elements' outer s, or in no orbital, as between the atoms. Most metals' empty p shells aren't projected on, so their neighbours' counts and shares take in part of that weight.", "The remaining notes are on the crystal's structure and ground state.", "In our tests on oxides and fluorides of Cu or Ag that is beyond divalent, the gap in r²SCAN was typically 45 to 65% narrower than HSE06's, which may itself be too wide."], "structure": {"cell": {"a": 3.053, "b": 9.854, "c": 9.059}, "sites": [["Cu", "8e", 0.1494, 0.1148, 0.0696], ["Mg", "4d", 0.3808, 0.8479, 0.25], ["O", "4c", 0.4978, 0.25, 0], ["O", "4d", 0.1237, 0.2005, 0.25], ["O", "8e", 0.1301, 0.0447, 0.6168]], "relaxed_in": "r²SCAN", "starting_structure": "a calculated one from the Materials Project"}, "values": {"filled_shells": {"Cu 3d": {"electrons_per_atom": 9.0, "centre_eV": -2.77, "lower_mark_eV": -5.3, "upper_mark_eV": -0.8}, "O 2p": {"electrons_per_atom": 5.1, "centre_eV": -2.89, "lower_mark_eV": -5.7, "upper_mark_eV": -0.5}}, "shares_within_0.3_eV_of_the_valence_band_top_percent": {"O 2p": 67, "Cu 3d": 31, "the rest": 3}, "shares_within_0.3_eV_of_the_conduction_band_bottom_percent": {"Cu 3d": 47, "O 2p": 45, "the rest": 8}, "shares_of_the_highest_filled_state_percent": {"O 2p": 68, "Cu 3d": 30, "the rest": 2}, "shares_of_the_lowest_empty_state_percent": {"Cu 3d": 51, "O 2p": 40, "the rest": 9}}, "ground_state": {"method": "r²SCAN", "program": "our DFT code", "energy_above_hull_meV_per_atom": 12, "magnetic_order": "none"}, "run_times": {"this_property": ["Our DFT code, r²SCAN single point with density of states (28 atoms, 120 k-points, 648-point k-mesh for the density of states): 42 s on 16 vCPUs (AMD EPYC)."]}}